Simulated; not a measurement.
{"formula": "LaAsS", "space_group": "I4/mmm", "property": "orbital make-up of the electronic states", "method": {"name": "r²SCAN, with Löwdin's projections of the states", "program": "our DFT code", "known_error": "In our tests on 61 crystals, our DFT code and VASP agreed within 0.05 eV on a centre and 1 point on a share nine times in ten, but another choice of orbitals often changes a share by 10 to 60% of itself, and typically moves a centre by 0.1 eV, or by 0.3 for an early metal's d and 0.7 for a metal's p."}, "notes": ["Our DFT code projects the states on free atoms' orbitals, made orthogonal by Löwdin's method, and our own script averages over energy, so counts and shares are approximate.", "A shell's centre is the mean energy of the middle 80% of its filled states, over all its element's atoms, and its marks are the means around their 10% and 90% points. Its count includes its share of the bonds, so a formally empty shell has one too.", "Energies are from the Fermi level, and states are counted down to −12 eV, or −17 for La 5d, As 4s, As 4p and S 3p. A shell may have gaps between its marks, so its centre is a mean and needn't be a level. Weight in a distant band can pull a mark far out, and the centre too.", "Densities of states are of both spins, and are converged to about 5%, except beside narrow peaks and in dips. Those at the Fermi level are averaged over about 0.1 eV, so beside a steep edge they take in its tail.", "The rest of the states lies in shells that aren't named, such as most elements' outer s, or in no orbital, as between the atoms. Most metals' empty p shells aren't projected on, so their neighbours' counts and shares take in part of that weight.", "The d shell of La is wide enough to take in part of the neighbours' states, so its weight in the filled states and at the Fermi level can be too high.", "The f shell of La is empty in the free atom, so its count is mixed in from other states, and its weight in the filled states and at the Fermi level depends much on the projection."], "caution": "The crystal's structure or ground state is in some doubt; see the notes after the results.", "structure": {"cell": {"a": 3.992, "c": 17.886}, "sites": [["La", "4e", 0, 0, 0.1458], ["As", "4c", 0, 0.5, 0], ["S", "4e", 0, 0, 0.3134]], "relaxed_in": "r²SCAN", "starting_structure": "a calculated one from the Alexandria database"}, "values": {"filled_shells": {"La 5d": {"electrons_per_atom": 1.9, "centre_eV": null, "lower_mark_eV": null, "upper_mark_eV": -0.9}, "La 4f": {"electrons_per_atom": 0.2, "centre_eV": -1.86, "lower_mark_eV": -4.6, "upper_mark_eV": -0.6}, "As 4s": {"electrons_per_atom": 1.7, "centre_eV": -10.19, "lower_mark_eV": -12.2, "upper_mark_eV": -5.9}, "As 4p": {"electrons_per_atom": 3.4, "centre_eV": -2.37, "lower_mark_eV": null, "upper_mark_eV": -0.7}, "S 3p": {"electrons_per_atom": 4.7, "centre_eV": -2.59, "lower_mark_eV": -3.8, "upper_mark_eV": -1.4}}, "states_at_the_fermi_level_per_eV_per_atom": 0.088, "mean_states_per_eV_per_atom_in_ranges_from_the_fermi_level": {"−1.5 to 0 eV": 0.53, "−0.3 to 0 eV": 0.08, "0 to 0.3 eV": 0.064, "0 to 1.5 eV": 0.13}, "shares_at_the_fermi_level_percent": {"As 4p": 76, "As 4s": 8, "La 5d": 6, "La 4f": 4, "S 3p": 4, "the rest": 2}, "states_at_the_fermi_level_per_eV_per_atom_of_its_element": {"La 5d": 0.016, "La 4f": 0.011, "As 4s": 0.02, "As 4p": 0.2, "S 3p": 0.009}}, "ground_state": {"method": "r²SCAN", "program": "our DFT code", "energy_above_hull_meV_per_atom": 49, "magnetic_order": "none"}, "notes_on_the_results": {"notes": ["Part of La 5d lies far down, among the s bands, which pull its lower mark down to −11.7 eV, and can pull its centre too, which comes out at −3.62 eV, so neither is given as a value.", "Part of As 4p lies far down, among the s bands, which pull its lower mark down to −6.7 eV, so that isn't given as a value.", "Within 1.5 eV of the Fermi level the density of states, per eV and atom and averaged over about 0.1 eV, is highest (0.94) at −1.35 eV. Within 1.5 eV of the Fermi level it is lowest (0.045) at −0.05 eV.", "The remaining notes are on the crystal's structure and ground state.", "The crystal lies 49 meV per atom above another structure of this formula, in space group Pnma."]}, "run_times": {"this_property": ["Our DFT code, r²SCAN single point with density of states (6 atoms, 9×9×9 k-mesh, 17×17×17 k-mesh for the density of states): 9 s on 16 vCPUs (AMD EPYC)."]}}